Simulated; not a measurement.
{"formula": "Sr3PN", "space_group": "Pm-3m", "property": "spin–orbit splittings at the band edges", "method": {"name": "r²SCAN with spin–orbit coupling", "program": "dft", "known_error": "In our tests on 11 semiconductors with no atom heavier than tellurium, r²SCAN's split-off energies were typically 5% under the measured ones (in Carrier and Wei, arXiv:cond-mat/0403409), while its gaps are usually too narrow, and its spin splittings have had only one test against measurement (Sakano et al., arXiv:1205.3005)."}, "notes": ["The bands, and so the gap, were made self-consistent with spin–orbit coupling, with no atom moved.", "The crystal has an inversion, which with time reversal keeps every level twofold, so no band's spins are split."], "caution": "The crystal's structure or ground state is in some doubt; see the notes after the results.", "values": {"r²SCAN_gap_without_the_coupling_eV": 0.8, "r²SCAN_gap_with_the_coupling_eV": 0.79, "valence_top_at": "Γ", "conduction_bottom_at": "Γ", "valence_split_off_energy_eV": 0.008, "valence_spin_splitting_meV": 0, "valence_spin_splitting_coefficient_α_eV_Å": 0, "conduction_spin_splitting_meV": 0, "conduction_spin_splitting_coefficient_α_eV_Å": 0}, "structure": {"cell": {"a": 5.03}, "sites": [["Sr", "3c", 0, 0.5, 0.5], ["P", "1a", 0, 0, 0], ["N", "1b", 0.5, 0.5, 0.5]], "relaxed_in": "r²SCAN+rVV10", "starting_structure": "a calculated one from the Materials Project"}, "ground_state": {"method": "r²SCAN+rVV10", "program": "dft", "energy_above_hull_meV_per_atom": 61, "magnetic_order": "none"}, "notes_on_the_results": {"notes": ["Without the coupling, the valence edge at Γ is a threefold level. With it, the edge there is twofold, counting spins, and a fourfold level lies 8.2 meV lower, which is the split-off energy. The coupling has the reverse of its sign in p orbitals, so papers often give this energy a minus sign.", "Without the coupling, the conduction edge isn't a threefold level that lies clear of the other bands, so it gets no split-off energy.", "The remaining notes are on the crystal's structure and ground state.", "The crystal lies 61 meV per atom above another structure of this formula, one from our own calculations in space group Pnma.", "At its size, the gap in r²SCAN+rVV10 is typically 20 to 40% too narrow, by our tests, and can be under half the real one."]}, "run_times": {"this_property": ["r²SCAN single point, 2 runs (5 atoms): 5 s (5×5×5 k-mesh) and 7 s (500 k-points) on 4 vCPUs (AMD EPYC).", "r²SCAN single point with band energies, 2 runs (5 atoms, 256 k-points): 6 s (bands at 2 k-points) and 8 s (bands at 44 k-points) on 4 vCPUs (AMD EPYC).", "r²SCAN+SOC single point with band energies (5 atoms, 108 k-points, with a search for the band edges over many further k-points): 6 s on 16 vCPUs (AMD EPYC).", "Together these used 3.3 vCPU-minutes."]}}